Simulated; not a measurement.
{"formula": "Ca(NH3)2(BH4)2", "space_group": "Pbcn", "property": "large polarons", "method": {"name": "r²SCAN+rVV10, by Fröhlich's model and Feynman's solution of it, from the band masses, the Born charges and the vibrations at Γ, with the response to a field in r²SCAN", "program": "dft", "known_error": "In our tests on six simple semiconductors and halides, the electrons' coupling lay within 20% of the value that follows from measurements in five (listed by Devreese, arXiv:cond-mat/0004497) and was half of it in CuCl (whose measured phonon we took from memory), and holes, edges of d or f bands and compounds of Pb, Bi or Po weren't tested."}, "notes": ["Masses are in electron masses, at the polar phonons' energy from each band edge, and α is the Fröhlich coupling. The model leaves out short-range forces, which can trap a carrier whatever its α.", "The remaining notes are on the crystal's structure and ground state.", "The gap in r²SCAN+rVV10 is typically 20 to 30% too narrow, by our tests."], "caution": "Some of these results are doubtful; see the notes after them.", "values": {"electron_frohlich_coupling": 2.91, "electron_polaron_binding_meV": 141, "electron_polaron_mass_m_e": 1.4, "hole_frohlich_coupling": 5.43, "hole_polaron_binding_meV": 276, "hole_polaron_mass_m_e": null, "mean_longitudinal_polar_phonon_meV": 47}, "structure": {"cell": {"a": 6.371, "b": 8.074, "c": 12.039}, "sites": [["Ca", "4c", 0, 0.2483, 0.25], ["B", "8d", 0.2309, 0.4714, 0.6583], ["N", "8d", 0.2571, 0.2553, 0.9133], ["H", "8d", 0.0953, 0.4534, 0.1083], ["H", "8d", 0.1136, 0.2933, 0.886], ["H", "8d", 0.1022, 0.0193, 0.1085], ["H", "8d", 0.177, 0.3263, 0.6658], ["H", "8d", 0.2335, 0.1434, 0.9498], ["H", "8d", 0.2054, 0.1674, 0.4771], ["H", "8d", 0.2425, 0.0254, 0.7523]], "relaxed_in": "r²SCAN+rVV10", "starting_structure": "a calculated one from the Materials Project"}, "ground_state": {"method": "r²SCAN+rVV10", "program": "dft", "energy_above_hull_meV_per_atom": 0, "magnetic_order": "none"}, "notes_on_the_results": {"notes": ["ε∞ is 2.54 and ε₀ is 4.82, and 1/ε∞ − 1/ε₀, as a mean over directions, is 0.185. The longitudinal polar modes that screen most lie between 24 and 139 meV. One mean stands for them only roughly.", "Electrons, at Γ: the conductivity mass is 0.75, and α uses ⟨√m⟩² = 0.76. Summed over the polar modes, α is 2.91, and with a mean phonon of 47 meV the length √(ħ/2mω) is 10.4 Å. The polaron is bound by 141 meV, and its mass is 1.4.", "Holes, at Γ: the conductivity mass is 2.4, and α uses ⟨√m⟩² = 2.7. Summed over the polar modes, α is 5.43, and with a mean phonon of 47 meV the length √(ħ/2mω) is 5.5 Å. The polaron is bound by 276 meV, and its mass is 19. With the band's anisotropy, the coupling is taken to add to the polaron's mass as α = 6.22 would in a round band. By direction and band, the masses run from about 1.3 to 6.2 or more, so one mass stands for them only roughly. The polaron's mass counts as no value, since at so strong a coupling it rises steeply with any error in α, and the carrier may trap itself.", "The lowest vibration at Γ, at 47 cm⁻¹, is too near zero to tell whether the crystal would distort."]}, "run_times": {"this_property": ["r²SCAN+rVV10 finite-difference Γ-point phonons with their ground state (76 atoms, 18 k-points): 8.1 min on 16 vCPUs (Intel Xeon).", "r²SCAN DFPT permittivity and Born charges with their ground state (76 atoms, 18 k-points, further k-points of its own for the field's response): 19 s on 16 vCPUs (AMD EPYC).", "r²SCAN+rVV10 single point with band energies (76 atoms, 18 k-points, bands at 56 k-points): 21 s on 16 vCPUs (Intel Xeon).", "Together these used 2.3 vCPU-hours."]}}